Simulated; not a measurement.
{"property": "formation energy and charge levels of a defect in a 2D semiconductor or insulator", "host": "monolayer WS₂ (2H) under 2% biaxial compression", "formula": "WS2", "defect": "Sn on a site of W", "symbol": "Sn_W", "series": ["Atoms on a site of W, in monolayer WS₂ under 2% biaxial compression, with what is put in changing", "Sn_W in monolayer WS₂, with the biaxial strain changing"], "method": "Plane-wave PAW DFT in our DFT code, on a free-standing monolayer that repeats only in its plane, with no symmetry and no vibrations. r²SCAN+rVV10 made 62 rough relaxations in a cell of 48 sites at one k-point, from different sites, remade bonds, random moves and net spins, and from the lowest neutral shapes among 120 relaxations in a learned potential. The search had no starts from the learned potential PET-MAD. In 3,051 other cases its starts gave a neutral form over 0.1 eV (4% of a typical gap) below the other first starts' in 1.0%, and such a form of another defect in 2.4%. That test covered only neutral states. r²SCAN+rVV10 relaxed the lowest few at each charge in the main cell of 108 sites at Γ, and HSE06, which has no dispersion here, relaxed the lowest few of those, and each charge's shape at the next. r²SCAN+rVV10 also tried HSE06's lowest. rev-vdW-DF2 relaxed only r²SCAN+rVV10's lowest, or failing that HSE06's. Each of these three functionals has its own lattice, which is strained and held. Forces were brought under 0.025 eV/Å. The charges from −2 to +2 were tried. The screened hybrid is a single point on HSE06's structure. It is r²SCAN with a share of exact exchange that follows the sheet's calculated screening, from 7% at short range to 100% at long range. Spin–orbit coupling is only in the values that name it, which are single points with any moment along the normal. Each listed charge's lowest state in the main cell was tested by our DFT code's search for lower electronic states. A charged cell is corrected to a lone defect by our own form of the dielectric-slab correction (after Komsa and others, Phys. Rev. X 4, 031044), with r²SCAN+rVV10's static polarisabilities and the far atoms' potentials.", "lab_check_and_known_error": "This kind missed its lab check for levels, sites and ionisation energies, and passed it for the type of doping. The levels were measured by tunnelling in Mo and W dichalcogenides on substrates, while these sheets are free, and are themselves uncertain by 0.1 to 0.35 eV. With spin–orbit shifts added, HSE06's one-electron levels missed 21 measured depths by 0.30 eV on average (14% of the gap, against a mark of 10%), mostly by being shallower, and ordered 87% of clearly different pairs rightly. Its charge transition levels missed 12 by 0.29 eV (15%), the screened hybrid's by 0.27 (14%), and both ordered only 55% rightly. HSE06 had the measured type of doping in 24 of 26 cases, and the site, shape or spin in 10 of 14, some of them measured on thicker crystals, and two hosts' ionisation energies missed by 3% on average. Before doubtful measurements were set aside those were 25 of 29, 10 of 15 and, for three hosts, 6%. No formation energy was checked against a measurement. In r²SCAN+rVV10, and mostly in Mo and W dichalcogenides, a cell about twice as large moved formation energies and levels by 0.02 eV on average (under 1% of the mean energy or gap), though a shallow carrier's can move by 0.2. In that functional VASP repeated 49 formation energies to 0.02 eV on average (0.7% of their mean size), and 99 levels to under 0.01 eV (0.3% of the gap). In 59 cases from across this kind, a search with three times the starts found an HSE06 state that was over 0.1 eV lower (4% of a typical gap) at 10 of 195 charges, by up to 0.85 eV, though at none in a Mo or W dichalcogenide.", "definitions": "A defect counts as named while its guests stay near their sites and no other atom leaves its own by most of a bond. Other defects of the same atoms, such as swaps, weren't searched in full. Charge transition levels are thermodynamic, between the lowest shapes and spins found at each charge, and include the weakly screened energy of charging a sheet in vacuum. Of the band gaps, only the screened hybrid's and G₀W₀'s have that energy too, so a level just beyond another method's edge (a negative depth) can be inside a free sheet's gap. The screened hybrid's depths can be a few tenths of an eV too large, as its gap is mostly wider than G₀W₀'s and lacks spin–orbit coupling. A substrate or a dielectric would narrow the gap, and make donors and acceptors shallower. A carrier spreads over the cell if its mean weight on the outer half of the atoms is over 60% of that on all. A charge that is only such a carrier isn't counted, and a method that doesn't hold a charge has no value for its levels. A defect that is positive at mid-gap acts as a donor, and one that is negative as an acceptor, while a neutral one may still be a deep trap. There two charges are given where a level lies within 0.1 eV, and a neutral defect's spread carrier counts as given up. The screening length is 2π times the in-plane polarisability. One-electron levels are Kohn–Sham eigenvalues above that method's valence band, aligned by the far atoms with no charge correction. They're among the ten bands on either side of the last filled one, less those that spread over the cell. Without spin or spin–orbit coupling each holds two electrons. HSE06's solid reservoirs have r²SCAN+rVV10's cells, which are scaled to its own minimum unless they hold layers, chains or molecules. In a limit that is rich in one of the host's elements, the monolayer sets the other's, and no further compound is considered. A method in which the monolayer is unstable against its elements has no such limits. Heights count from the bent sheet, and nearest atoms are in Å from the defect's middle, with z along the normal. Moments are Hirshfeld's. A small v is a vacancy.", "notes": ["Sn_W(+1) has another spin within 0.05 eV in HSE06, so its spin is undecided.", "Sn_W(+1) ended with other moments in r²SCAN+rVV10 with spin–orbit coupling than it started with.", "Sn_W(0) is counted, in r²SCAN+rVV10 and the runs that start from it, with a net spin of 0 μB.", "Sn_W(0) has another spin within 0.05 eV in HSE06, so its spin is undecided.", "In r²SCAN+rVV10 the level to the charge +2 lies well inside the valence band, and isn't listed."], "host_values": {"lattice_constants_Å": {"HSE06": [3.096], "r²SCAN+rVV10": [3.107], "rev-vdW-DF2": [3.11]}, "bonds_in_HSE06_Å": {"W–S": [2.39]}, "band_gap_eV": {"HSE06": 2.55, "screened hybrid": 3.12, "r²SCAN+rVV10": 2.11, "rev-vdW-DF2": 1.87, "r²SCAN+rVV10 with spin–orbit coupling": 1.76}, "valence_band_from_the_vacuum_eV": {"HSE06": -6.03, "screened hybrid": -6.36, "r²SCAN+rVV10": -5.87, "rev-vdW-DF2": -5.84, "r²SCAN+rVV10 with spin–orbit coupling": -5.65}, "static_screening_length_in_r²SCAN+rVV10_Å": 36.9, "formation_energy_eV_per_formula_unit": {"HSE06": -2.7, "r²SCAN+rVV10": -2.5, "rev-vdW-DF2": -2.45}}, "formation_energy_when_neutral_eV": {"caution": "Some of these results are doubtful; see the notes after them.", "from α-Sn and bcc W": {"HSE06": 6.44, "r²SCAN+rVV10": 5.97, "rev-vdW-DF2": 6.01}, "on the two limits": "They are lower bounds, since a guest's own compounds with the host's elements may form first, which can raise them by several eV.", "W-rich, with Sn from α-Sn": {"HSE06": 6.44, "r²SCAN+rVV10": 5.97, "rev-vdW-DF2": 6.01}, "S-rich, with Sn from α-Sn": {"HSE06": 3.74, "r²SCAN+rVV10": 3.47, "rev-vdW-DF2": 3.56}, "notes_on_the_results": {"caution": ["At the charge 0, r²SCAN+rVV10 has another shape or spin than HSE06, and rev-vdW-DF2 starts from that."]}}, "charge_with_the_Fermi_level_at_mid_gap": {"HSE06": "0 or -1", "screened hybrid": "0 or -1", "r²SCAN+rVV10": "0 or -1", "rev-vdW-DF2": "0 or -1"}, "charges_stable_within_the_gap": {"HSE06": [1, 0, -1, -2], "screened hybrid": [1, 0, -1, -2]}, "charge_transition_levels": [{"transition": "(+1/0)", "caution": "Some of these results are doubtful; see the notes after them.", "from_the_vacuum_eV": {"HSE06": -5.73, "screened hybrid": -5.75, "r²SCAN+rVV10": -5.73, "rev-vdW-DF2": -5.82, "r²SCAN+rVV10 with spin–orbit coupling": -5.72}, "above_the_valence_band_eV": {"HSE06": 0.3, "screened hybrid": 0.61, "r²SCAN+rVV10": 0.13, "rev-vdW-DF2": 0.03, "r²SCAN+rVV10 with spin–orbit coupling": -0.07}, "below_the_conduction_band_eV": {"HSE06": 2.25, "screened hybrid": 2.51, "r²SCAN+rVV10": 1.97, "rev-vdW-DF2": 1.85, "r²SCAN+rVV10 with spin–orbit coupling": 1.83}, "notes_on_the_results": {"caution": ["At the charge 0, r²SCAN+rVV10 has another shape or spin than HSE06, and rev-vdW-DF2 starts from that."]}}, {"transition": "(0/-1)", "caution": "Some of these results are doubtful; see the notes after them.", "from_the_vacuum_eV": {"HSE06": -4.77, "screened hybrid": -4.79, "r²SCAN+rVV10": -4.78, "rev-vdW-DF2": -4.88, "r²SCAN+rVV10 with spin–orbit coupling": -4.76}, "above_the_valence_band_eV": {"HSE06": 1.26, "screened hybrid": 1.57, "r²SCAN+rVV10": 1.09, "rev-vdW-DF2": 0.96, "r²SCAN+rVV10 with spin–orbit coupling": 0.89}, "below_the_conduction_band_eV": {"HSE06": 1.29, "screened hybrid": 1.55, "r²SCAN+rVV10": 1.02, "rev-vdW-DF2": 0.91, "r²SCAN+rVV10 with spin–orbit coupling": 0.87}, "notes_on_the_results": {"caution": ["At the charge 0, r²SCAN+rVV10 has another shape or spin than HSE06, and rev-vdW-DF2 starts from that."]}}, {"transition": "(-1/-2)", "from_the_vacuum_eV": {"HSE06": -3.82, "screened hybrid": -3.83, "r²SCAN+rVV10": -3.83, "rev-vdW-DF2": -3.89, "r²SCAN+rVV10 with spin–orbit coupling": -3.82}, "above_the_valence_band_eV": {"HSE06": 2.21, "screened hybrid": 2.53, "r²SCAN+rVV10": 2.03, "rev-vdW-DF2": 1.95, "r²SCAN+rVV10 with spin–orbit coupling": 1.83}, "below_the_conduction_band_eV": {"HSE06": 0.34, "screened hybrid": 0.6, "r²SCAN+rVV10": 0.08, "rev-vdW-DF2": -0.08, "r²SCAN+rVV10 with spin–orbit coupling": -0.07}}], "agreement_of_the_methods": "HSE06, r²SCAN+rVV10 and rev-vdW-DF2 agree on the sign of the formation energy from the elements, and span 0.47 eV, or 7% of the largest. HSE06, screened hybrid, r²SCAN+rVV10 and rev-vdW-DF2 agree on its charge at mid-gap, though a level lies close to there. From the vacuum, the 4 functionals' (+1/0) levels span 0.09 eV, or 4% of HSE06's gap. From the vacuum, the 4 functionals' (0/-1) levels span 0.11 eV, or 4% of HSE06's gap. From the vacuum, the 4 functionals' (-1/-2) levels span 0.07 eV, or 3% of HSE06's gap.", "states": [{"charge": 1, "method": "HSE06", "net_spin_μB": 3, "structure": "One Sn lies on a site of W, with 6 S at 2.50 Å and 6 W at 3.20 Å.", "largest_moments_μB": ["W 0.32", "W 0.32", "W 0.32", "W 0.32", "W 0.32", "W 0.32", "Sn 0.12"], "Bader_charges_e": ["Sn +1.64"], "one_electron_levels_in_the_gap_eV": {"HSE06": ["0.02: up, filled, 61% on W, 35% on S", "2.10: up, empty, 54% on S, 31% on W, 15% on Sn", "2.19: up, empty, 57% on W, 42% on S", "2.41 (×2): up, empty, 50% on S, 49% on W", "0.92 (×2): down, empty, 57% on W, 39% on S", "1.16: down, empty, 64% on W, 32% on S", "2.23: down, empty, 55% on S, 32% on W, 13% on Sn"], "r²SCAN+rVV10 with spin–orbit coupling": ["0.02: filled", "0.35: empty", "0.39: empty", "0.50: empty", "1.49: empty", "1.52: empty", "1.68: empty"]}, "charge_correction_eV": 0.79, "nearest_atoms": ["Sn 0.00 0.00 0.00", "S 1.67 -0.96 -1.60", "S 1.67 -0.96 1.60", "S 0.00 1.92 1.60", "S 0.00 1.92 -1.60", "S -1.67 -0.96 1.60", "S -1.67 -0.96 -1.60", "W -1.58 2.79 0.00", "W 1.62 -2.77 0.00", "W 3.20 -0.02 0.00", "W 1.59 2.78 0.00", "W -3.20 -0.02 0.00", "W -1.62 -2.77 0.00"], "next_states_found": [{"higher_by_eV": {"HSE06": 0.02}, "net_spin_μB": 1, "structure": "One Sn lies on a site of W, with 6 S at 2.50 Å and 6 W at 3.20 Å."}]}, {"charge": 0, "method": "HSE06", "net_spin_μB": 2, "structure": "One Sn lies 0.08 Å sideways from a site of W, with 6 S at 2.48 (×4) and 2.54 (×2) Å and 6 W at 3.11 (×2), 3.20 (×2) and 3.27 (×2) Å.", "largest_moments_μB": ["W 0.34", "W 0.34", "W 0.29", "W 0.29", "Sn 0.08"], "Bader_charges_e": ["Sn +1.67"], "one_electron_levels_in_the_gap_eV": {"HSE06": ["0.18 (×2): up, filled, 62% on W, 36% on S", "0.38: up, filled, 60% on W, 37% on S", "2.25: up, empty, 52% on S, 35% on W, 13% on Sn", "2.30: up, empty, 53% on W, 47% on S", "0.43: down, filled, 57% on W, 39% on S", "1.11: down, empty, 57% on W, 40% on S", "1.24: down, empty, 63% on W, 33% on S", "2.32: down, empty, 53% on S, 36% on W, 11% on Sn"], "r²SCAN+rVV10 with spin–orbit coupling": ["0.01 (×2): filled", "0.25 (×2): filled", "0.58 (×2): empty", "1.59 (×2): empty"]}, "nearest_atoms": ["Sn 0.00 0.00 0.00", "S -0.08 1.89 -1.61", "S 1.59 -1.01 1.61", "S 1.59 -1.01 -1.61", "S -0.08 1.89 1.61", "S -1.73 -1.00 1.58", "S -1.73 -1.00 -1.58", "W 3.11 -0.01 0.00", "W 1.54 2.70 0.00", "W 1.56 -2.79 0.00", "W -1.64 2.75 0.00", "W -3.27 -0.07 0.00", "W -1.70 -2.80 0.00"], "next_states_found": [{"higher_by_eV": {"HSE06": 0.0}, "net_spin_μB": 0, "structure": "One Sn lies 0.08 Å sideways from a site of W, with 6 S at 2.48 (×4) and 2.55 (×2) Å and 6 W at 3.10 (×2), 3.20 (×2) and 3.27 (×2) Å. Its moments are opposed (a broken-symmetry state), so this isn't a true gap between multiplets."}]}, {"charge": -1, "method": "HSE06", "net_spin_μB": 1, "structure": "One Sn lies 0.07 Å sideways from a site of W, with 6 S at 2.46 (×2) and 2.52 (×4) Å and 6 W at 3.12 (×2), 3.19 (×2) and 3.25 (×2) Å.", "largest_moments_μB": ["W 0.32", "W 0.32"], "Bader_charges_e": ["Sn +1.70"], "one_electron_levels_in_the_gap_eV": {"HSE06": ["0.34: up, filled, 59% on W, 38% on S", "0.51: up, filled, 58% on W, 39% on S", "0.65: up, filled, 60% on W, 36% on S", "0.57: down, filled, 57% on W, 40% on S", "0.65: down, filled, 59% on W, 38% on S", "1.33: down, empty, 61% on W, 36% on S"], "r²SCAN+rVV10 with spin–orbit coupling": ["0.13: filled", "0.35 (×2): filled", "0.50 (×2): filled", "0.73: empty"]}, "charge_correction_eV": 0.82, "nearest_atoms": ["Sn 0.00 0.00 0.00", "S 1.59 -0.92 1.63", "S 1.60 -0.92 -1.63", "S -1.72 -0.92 1.59", "S -0.06 1.95 1.59", "S -0.06 1.95 -1.59", "S -1.72 -0.92 -1.59", "W 3.12 0.05 0.00", "W 1.52 -2.73 0.00", "W 1.55 2.78 0.00", "W -1.63 -2.74 0.00", "W -1.62 2.82 0.00", "W -3.25 -0.01 0.00"]}, {"charge": -2, "method": "HSE06", "net_spin_μB": 0, "structure": "One Sn lies on a site of W, with 6 S at 2.49 Å and 6 W at 3.19 Å.", "Bader_charges_e": ["Sn +1.75"], "one_electron_levels_in_the_gap_eV": {"HSE06": ["0.73 (×2): filled, 56% on W, 41% on S", "0.85: filled, 63% on W, 33% on S"], "r²SCAN+rVV10 with spin–orbit coupling": ["0.44 (×2): filled", "0.64 (×4): filled"]}, "charge_correction_eV": 3.29, "nearest_atoms": ["Sn 0.00 0.00 0.00", "S -1.65 -0.95 -1.60", "S -0.01 1.90 -1.60", "S 1.64 -0.95 1.61", "S -0.01 1.90 1.60", "S 1.64 -0.95 -1.60", "S -1.65 -0.95 1.60", "W 3.18 0.01 0.00", "W 1.59 2.76 0.00", "W 1.59 -2.76 0.00", "W -1.59 -2.76 0.00", "W -3.19 0.01 0.00", "W -1.60 2.76 0.00"]}], "run_times": ["r²SCAN+rVV10 single point in our DFT code (48 atoms): 15 s on 4 vCPUs (AMD EPYC).", "r²SCAN+rVV10 rough relaxations of the search, up to eight in turn, in our DFT code, 16 runs (48 atoms): 19 to 1,187 s each on 4 vCPUs (AMD EPYC 9755).", "relaxations with a learned potential, and not DFT (48 atoms): 3 s on one shared H100.", "r²SCAN+rVV10 single point in our DFT code, 6 runs (108 atoms): 39 to 130 s each on 16 vCPUs (AMD EPYC 9755, Intel Xeon).", "r²SCAN+rVV10 relaxation in our DFT code, 8 runs (108 atoms): 63 to 164 s each on 16 vCPUs (AMD EPYC 9755, Intel Xeon 6975P-C).", "HSE06 single point in our DFT code (108 atoms): 9 s on one H200.", "HSE06 relaxation in our DFT code, 8 runs (108 atoms): 14 to 23 s each on one H100.", "HSE06 search for a lower electronic state in our DFT code, 4 runs (108 atoms): 28 to 36 s each on one H100.", "r²SCAN+rVV10 search for a lower electronic state in our DFT code, 5 runs (108 atoms): 289 to 2,695 s each on 16 vCPUs (AMD EPYC 9755, Intel Xeon 6975P-C).", "screened hybrid single point in our DFT code (108 atoms): 482 s on 16 vCPUs (AMD EPYC).", "screened hybrid single point with a search for a lower electronic state in our DFT code, 4 runs (108 atoms): 32 to 80 s each on one H100.", "rev-vdW-DF2 single point in our DFT code (108 atoms): 51 s on 16 vCPUs (AMD EPYC 9755).", "rev-vdW-DF2 relaxation with a search for a lower electronic state in our DFT code, 4 runs (108 atoms): 121 to 256 s each on 16 vCPUs (AMD EPYC 9755).", "r²SCAN+rVV10 spin–orbit single point in our DFT code (108 atoms): 10 s on one H100.", "r²SCAN+rVV10 spin–orbit single point with a search for a lower electronic state in our DFT code, 4 runs (108 atoms): 18 to 64 s each on one H100."]}